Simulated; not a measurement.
{"formula": "Cs3KCo2Cl8", "space_group": "P-3m1", "property": "magnetic ground state among collinear orders", "method": {"name": "r²SCAN+U+rVV10 (U = 2.3 eV on Co)", "program": "dft", "known_error": "On oxides and halides with a U in our tests, it told rightly whether a magnet has a net moment or is an antiferromagnet in 158 of 184, missed measured ordered moments by 0.3 μB on average, and gave an order to 10 of 11 that really have none. Its competing phases and elements may have used any of our builds. Put on one zero, their energies agreed within 0.13 meV per atom in nine of ten, but about one magnetic run in fifty ended in another state."}, "notes": ["The moments are spins alone, and a site's is that within a sphere whose radius is about 0.4 of its atom's shortest bond.", "A label such as Cl1 counts that element's sites, in the structure's order.", "In our tests on five chlorides and bromides, the gap in r²SCAN with a U was up to 1.5 eV too narrow."], "caution": "Some of these results are doubtful; see the notes after them.", "values": {"magnetic_order": "antiferromagnetic", "kind_of_order_is_decided_in_this_method": false, "net_moment_μB_per_formula_unit": 0.0, "site_moments_μB": {"Co": [2.57, -2.57], "Cl1": [0.05, -0.05], "Cl2": [0.04, -0.04]}, "list_of_orders": [{"order": "the ground state's order (spins opposed in 1/3 of the Co–Co pairs at 5.76 Å and 1/3 at 7.18 Å)", "energy_meV_per_magnetic_atom": -0.5}, {"order": "spins opposed in 2/3 of the Co–Co pairs at 5.76 Å and 1/3 at 7.18 Å", "energy_meV_per_magnetic_atom": -0.5}, {"order": "spins opposed in 2/3 of the Co–Co pairs at 5.76 Å and 2/3 at 7.18 Å", "energy_meV_per_magnetic_atom": -0.4}, {"order": "spins opposed in 1/3 of the Co–Co pairs at 5.76 Å and 2/3 at 7.18 Å", "energy_meV_per_magnetic_atom": -0.4}, {"order": "spins opposed in all of the Co–Co pairs at 5.76 Å and all at 7.18 Å", "energy_meV_per_magnetic_atom": -0.3}, {"order": "parallel spins", "energy_meV_per_magnetic_atom": 0}]}, "structure": {"cell": {"a": 7.402, "c": 9.634}, "sites": [["Cs", "1a", 0, 0, 0], ["Cs", "2d", "1/3", "2/3", 0.3718], ["K", "1b", 0, 0, 0.5], ["Co", "2d", "1/3", "2/3", 0.7995], ["Cl", "2d", "1/3", "2/3", 0.0305], ["Cl", "6i", 0.1718, 0.8282, 0.701]], "relaxed_in": "r²SCAN+U+rVV10 (U = 2.3 eV on Co)", "starting_structure": "a calculated one from the Alexandria database"}, "ground_state": {"method": "r²SCAN+U+rVV10", "program": "dft", "energy_above_hull_meV_per_atom": 38}, "notes_on_the_results": {"notes": ["By their coarse meshes of k-points, the list's energies can be several meV off.", "The lowest orders that were compared lie within 1 meV per magnetic atom of each other, so in this method the crystal would order only below about 10 K, if at all, unless other pairs of spins couple more strongly.", "The magnetic order is undecided, since the lowest states are too close to rank with confidence. One of them has a net moment of 6.0 μB per formula unit, and the values are for another. Spins are opposed in 1/3 of the Co–Co pairs at 5.76 Å and in 1/3 at 7.18 Å. The spins form (100) layers 2.1 to 4.3 Å apart, two up and two down.", "This is the lowest state found from nine collinear starts. The list's distances and energies, per Co, are from rougher runs with fewer k-points, on the structure relaxed from parallel spins. With the full k-points, and relaxed only where that promised a gain, this state lies 0.5 meV per Co below parallel spins. Relaxing this order promised next to no gain, so its structure is the one to which the parallel start relaxed. The gap depends on the order: in r²SCAN+U+rVV10 and on the same k-points, another state, with a net moment of 6.0 μB per formula unit, has a gap that is 0.10 eV narrower. The list leaves out further states, from −0.2 up.", "The electrons with a U may settle in several states, and this is the lowest that a search found in this cell."]}}